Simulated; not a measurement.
{"formula": "CaAlTeO6", "space_group": "P-31c", "property": "orbital make-up of the electronic states", "method": {"name": "r²SCAN, with Löwdin's projections of the states", "program": "our DFT code", "known_error": "In our tests on 61 crystals, our DFT code and VASP agreed within 0.05 eV on a centre and 1 point on a share nine times in ten, but another choice of orbitals often changes a share by 10 to 60% of itself, and typically moves a centre by 0.1 eV, or by 0.3 for an early metal's d and 0.7 for a metal's p."}, "notes": ["Our DFT code projects the states on free atoms' orbitals, made orthogonal by Löwdin's method, and our own script averages over energy, so counts and shares are approximate.", "A shell's centre is the mean energy of the middle 80% of its filled states, over all its element's atoms, and its marks are the means around their 10% and 90% points. Its count includes its share of the bonds, so a formally empty shell has one too.", "What a shell has below the lowest energy that is counted, as in the 2s bands of N, O and F, is left out, so its count can be short.", "Energies are from the Fermi level, and states are counted down to −12 eV, or −17 for Te 5s. A shell may have gaps between its marks, so its centre is a mean and needn't be a level. Weight in a distant band can pull a mark far out, and the centre too.", "Densities of states are of both spins, and are converged to about 5%, except beside narrow peaks and in dips. Those at the Fermi level are averaged over about 0.1 eV, so beside a steep edge they take in its tail.", "The rest of the states lies in shells that aren't named, such as most elements' outer s, or in no orbital, as between the atoms. Most metals' empty p shells aren't projected on, so their neighbours' counts and shares take in part of that weight.", "The empty d shell of Ca is projected on for the shares, and not for the counts.", "The d shell of Ca is wide enough to take in part of the neighbours' states, so its weight at the Fermi level can be too high.", "These states are calculated without spin–orbit coupling, which would split Te 5p.", "The remaining notes are on the crystal's structure and ground state.", "Without a U, r²SCAN can turn an insulating oxide or halide with moments into a metal.", "r²SCAN can give a metal moments that are too large, or that the real one lacks, and can choose the wrong order."], "structure": {"cell": {"a": 5.073, "c": 9.941}, "sites": [["Ca", "2b", 0, 0, 0], ["Al", "2c", "1/3", "2/3", 0.25], ["Te", "2d", "2/3", "1/3", 0.25], ["O", "12i", 0.002, 0.369, 0.1454]], "relaxed_in": "r²SCAN", "starting_structure": "a calculated one from the Alexandria database"}, "values": {"filled_shells": {"Al 3p": {"electrons_per_atom": 0.6, "centre_eV": -3.48, "lower_mark_eV": -5.3, "upper_mark_eV": -1.9}, "Te 5s": {"electrons_per_atom": 0.7, "centre_eV": -8.88, "lower_mark_eV": -9.2, "upper_mark_eV": -8.5}, "Te 5p": {"electrons_per_atom": 1.2, "centre_eV": -4.96, "lower_mark_eV": -5.4, "upper_mark_eV": -3.7}, "O 2p": {"electrons_per_atom": 5.0, "centre_eV": -2.16, "lower_mark_eV": -5.1, "upper_mark_eV": -0.6}}, "states_at_the_fermi_level_per_eV_per_atom": 0.54, "mean_states_per_eV_per_atom_in_ranges_from_the_fermi_level": {"−1.5 to 0 eV": 1.04, "−0.3 to 0 eV": 0.52, "0 to 0.3 eV": 0.37, "0 to 1.5 eV": 0.073}, "shares_at_the_fermi_level_percent": {"O 2p": 97, "Ca 3d": 1, "the rest": 1}, "states_at_the_fermi_level_per_eV_per_atom_of_its_element": {"Ca 3d": 0.043, "Al 3p": 0.007, "Te 5s": 0.001, "Te 5p": 0.01, "O 2p": 0.8}}, "ground_state": {"method": "r²SCAN", "program": "our DFT code", "energy_above_hull_meV_per_atom": 138, "magnetic_order": "ferromagnetic"}, "notes_on_the_results": {"notes": ["Within 1.5 eV of the Fermi level the density of states, per eV and atom and averaged over about 0.1 eV, is highest (1.49) at −1.10 eV. It stays above half of that from −1.83 to −0.53 eV, which reaches beyond those 1.5 eV. Within 1.5 eV of the Fermi level it is lowest (0.000) at the upper end of that range."]}, "run_times": {"this_property": ["Our DFT code, r²SCAN single point with density of states, 2 runs (18 atoms, 256 k-points, 1,575-point k-mesh for the density of states, spin-polarised): 47 to 54 s each on 16 vCPUs (AMD EPYC).", "Of these, the runs added for the analysis of the shells (methods run: r²SCAN) used 14 vCPU-minutes.", "Of these, the runs added for the analysis of the Fermi level (methods run: r²SCAN) used 13 vCPU-minutes.", "A calculation may also rest on runs that weren't added for it."]}}